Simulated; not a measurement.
{"property": "hyperfine couplings of a paramagnetic defect, as ESR and ENDOR would see them", "host": "Hf₀.₅Zr₀.₅O₂ in hafnia's polar orthorhombic form, with Hf and Zr in alternate (001) planes", "formula": "HfZrO4", "defect": "N on a site of O next to Sc on a site of Hf", "symbol": "N_O–Sc_Hf", "charge": 3, "spin_S": "1/2", "lies_on": "site 2 of O's 4 kinds (2 Hf and 1 Zr at a mean 2.11 Å in the crystal)", "method": "Every coupling is calculated by DFT, and not measured, in the plane-wave PAW program VASP 6.6.1 (a patched build), with the tensors as in Szász, Hornos, Marsman and Gali (Phys. Rev. B 88, 075202). Each is under its method's name: the screened hybrid HSE06; DD-PBE0, an unscreened hybrid with a share of 1/ε∞ = 0.205 of exact exchange (with ε∞ from r²SCAN in our DFT code); the meta-GGA r²SCAN; or the GGA PBEsol. With less exact exchange a trapped carrier tends to spread further. The cell has 144 sites, on r²SCAN's lattice from our DFT code, with the Γ point alone, a cutoff of 400 eV and the PAW files Hf_sv, N, O, Sc_sv and Zr_sv_GW. The starting structure and the spin came from an earlier search over sites, shapes and spins, in r²SCAN and HSE06 in our DFT code. HSE06 relaxed it at that spin, aiming at forces under 0.05 eV/Å. Each method was then made self-consistent at that one structure and spin, from HSE06's orbitals. The contact term includes VASP's perturbative term for the core's polarisation at N, O and Sc, which VASP finds with a GGA's potential in every method. It leaves out the frozen core's polarisation at Hf and Zr. No quadrupole coupling is given for Hf, as the field gradient there depends too much on the PAW file or on spin–orbit coupling. The calculation is scalar-relativistic, with no spin–orbit coupling, and so has no g shift and no orbital term. It has no vibrations either. Nuclear spins, moments and abundances are from EasySpin's table, after Stone (IAEA INDC(NDS)-0658 and 0650).", "lab_check": "For nuclei other than transition-metal guests' own, the method passed its check against 73 measured couplings of 45 centres: HSE06's median error in a coupling's size was 7%, with 65 within 30%. DD-PBE0's was 7%, r²SCAN's 10% and PBEsol's 19%. HSE06's median error in 16 measured quadrupole couplings' sizes was 8%, and 58 of 71 centres had the point group of their source's model. Signs weren't checked, and many of the measured values were read from abstracts or from others' tables. Another 8 measured centres have no finished calculation.", "known_error": "In tests in HSE06 on a few centres, the largest coupling of the atom with the most spin changed by up to 7% in a cell twice as large (5 centres, in SiC, AlN, Si₃N₄ and HfO₂), by up to 3% with a higher cutoff and finer grids (9 centres), and by under 1% when relaxed further (10). In the first two of those tests, weaker couplings changed by up to 11% and 6%. All of those were at the Γ point. For five more centres in smaller cells of InGaZnO₄, In₂O₃ and ZnO, three of them at a mean-value point, the higher cutoff and finer grids changed none by over 4%. In narrower gaps the spin reaches further, and the errors are larger: for Se⁺ in Si, in PBEsol, 512 sites on a mesh changed the nearest Si's coupling by about 20%, and a weaker one by over a factor of two. Each PAW file was tested on a few small radicals or free ions, against all-electron X2C in PySCF in the same functional, with the coupling's operator by our own code. Each isotope below has VASP's error in a for the worst test with s-like spin, and for the worst with pure p or d spin, whose a comes from polarisation alone, where there was such a test. Those errors are percentages of the all-electron HSE06 value, and a positive one lies on the side away from zero. With p or d spin, much of r²SCAN's and PBEsol's difference from HSE06 in a is this error in the core's treatment, so b and the atoms' spins compare the functionals more fairly. The field gradients weren't tested in that way. Quadrupole couplings of B, Zn, Ga, Ge and In may be somewhat off. Searching 61 defects again, with three times the random moves, found a lower state at 7 of their 183 stable charges (4%).", "definitions": "Couplings are for H = S·A·I, with the state's whole spin S, and include the sign of the isotope's magnetic moment. The isotropic part a is the contact term. The axial part b is half of the dipolar principal value of largest size, so an axial tensor has a + 2b along its axis and a − b across it. At g = 2, 28.0 MHz splits a line by 1 mT. Vzz is the electric field gradient's principal value of largest size, and η is |Vxx − Vyy|/|Vzz|. In the methods other than HSE06, b and Vzz are from the principal values whose axes lie nearest to HSE06's. An atom's spin is the net spin, in electrons, of all the space that is nearer to it than to any other atom, so a vacancy's is shared among its neighbours. The parts by angular momentum are those within its PAW sphere, which misses much of a diffuse orbital and can take in some of a neighbour's. Places are in Å from the defect's middle. They and the axes are in the Cartesian frame of the primitive cell below. A small v is a vacancy.", "notes": ["A small a of Zr is rough, and wasn't used in finding the point group. The couplings were calculated with VASP's fine grid doubled. "], "structure_in_HSE06": {"in_words": "One N lies between the sites, with 2 O at 1.34 to 1.35 Å, 1 Sc at 2.29 Å and 1 Hf at 2.30 Å. One Sc lies 0.52 Å from a 7-fold site of Hf, with 6 O at 1.96 to 2.25 Å and 1 N at 2.29 Å. A 3-fold site of O is empty, 1.34 Å from the N and 2.53 Å from the Sc. Those two atoms are 2.29 Å apart. Of the host's other atoms, these have drawn apart: Hf–O from 2.14 to 2.85 Å.", "atoms_as_element_x_y_z_spin": ["N 0.05 -0.86 0.34 0.57", "Sc -0.97 1.19 0.20 0.01", "O -1.07 -0.87 -0.40 0.19", "O -0.26 -0.43 1.58 0.14", "O -2.27 1.78 1.54 0.00", "O 0.32 1.98 -1.15 0.01", "O -2.46 1.76 -1.09 0.00", "O 0.43 2.07 1.46 0.01", "Hf 1.91 -2.21 0.25 0.00", "Zr 1.55 0.81 -2.54 0.00", "O 3.36 -0.95 -0.56 0.00", "O 0.43 -3.07 1.51 0.02", "O 0.30 -2.98 -1.09 0.00", "O -0.23 -0.28 -3.05 0.00", "O 2.31 -0.99 1.94 0.00", "O 2.85 1.64 -1.10 0.00"]}, "spin_on_all_atoms_by_element": {"HSE06": {"Hf": 0.0, "N": 0.57, "O": 0.4, "Sc": 0.01, "Zr": 0.01}, "DD-PBE0": {"Hf": 0.0, "N": 0.56, "O": 0.41, "Sc": 0.01, "Zr": 0.01}, "r²SCAN": {"Hf": 0.0, "N": 0.55, "O": 0.42, "Sc": 0.01, "Zr": 0.02}, "PBEsol": {"Hf": 0.01, "N": 0.5, "O": 0.45, "Sc": 0.02, "Zr": 0.02}}, "isotopes": {"¹⁴N": {"I": "1", "γ/2π_MHz/T": 3.078, "Q_barn": 0.02044, "natural_abundance_percent": 99.632, "tests_on_radicals": {"with s-like spin": {"all_electron_a_in_HSE06_MHz": 127, "VASP's_error_percent": {"HSE06": 2, "r²SCAN": 13, "PBEsol": 5}}, "with pure p spin": {"all_electron_a_in_HSE06_MHz": 26.2, "VASP's_error_percent": {"HSE06": 6, "r²SCAN": 67, "PBEsol": 22}}, "VASP's_error_in_b_in_HSE06_percent": 3}}, "⁴⁵Sc": {"I": "7/2", "γ/2π_MHz/T": 10.359, "Q_barn": -0.22, "natural_abundance_percent": 100.0, "tests_on_radicals": {"with pure d spin": {"all_electron_a_in_HSE06_MHz": -230, "VASP's_error_percent": {"HSE06": 3, "r²SCAN": -24, "PBEsol": 4}}, "with s-like spin": {"all_electron_a_in_HSE06_MHz": 1569, "VASP's_error_percent": {"HSE06": -4, "r²SCAN": 1, "PBEsol": -4}}, "VASP's_error_in_b_in_HSE06_percent": 13}}, "¹⁷O": {"I": "5/2", "γ/2π_MHz/T": -5.774, "Q_barn": -0.0256, "natural_abundance_percent": 0.038, "tests_on_radicals": {"with s-like spin": {"all_electron_a_in_HSE06_MHz": -275, "VASP's_error_percent": {"HSE06": 3, "r²SCAN": 15, "PBEsol": 6}}, "with pure p spin": {"all_electron_a_in_HSE06_MHz": -58.8, "VASP's_error_percent": {"HSE06": 5, "r²SCAN": 69, "PBEsol": 19}}, "VASP's_error_in_b_in_HSE06_percent": 2}}, "⁹¹Zr": {"I": "5/2", "γ/2π_MHz/T": -3.975, "Q_barn": -0.176, "natural_abundance_percent": 11.22, "tests_on_radicals": {"with pure d spin": {"all_electron_a_in_HSE06_MHz": 241, "VASP's_error_percent": {"HSE06": 16, "r²SCAN": 58}}, "with s-like spin": {"all_electron_a_in_HSE06_MHz": -255, "VASP's_error_percent": {"HSE06": -12, "r²SCAN": -9, "PBEsol": -10}}, "VASP's_error_in_b_in_HSE06_percent": 0}}, "¹⁷⁷Hf": {"I": "7/2", "γ/2π_MHz/T": 1.728, "Q_barn": 3.37, "natural_abundance_percent": 18.6, "tests_on_radicals": {"with pure d spin": "none", "with s-like spin": {"all_electron_a_in_HSE06_MHz": 511, "VASP's_error_percent": {"HSE06": 10, "r²SCAN": 10, "PBEsol": 12}}, "VASP's_error_in_b_in_HSE06_percent": -7}}}, "about_the_shells": "No symmetry was imposed on the runs. The approximate point group has those of the crystal's operations that keep the nearby atoms within 0.07 Å (0.2 Å in a flexible network, if its bonds match), and the main spins and their couplings within 15%, in HSE06 or on a mesh if one was run. Spins and tensors are averaged over it, since the supercell and its k-point often have less symmetry than the defect. Where they split like nuclei by more than that, the group found is too low. A shell is the nuclei of one element that lie about as far from the defect's middle and whose principal values match within about 5% of the largest, by symmetry or by chance. Its values are their mean, and its place, neighbours and axis are those of one of them. Only the defect's own atoms, those with the most spin and the most strongly coupled are given, and none that lies nearly as close to the defect's image in the next cell. The values are for one frozen structure, whose spin can be gathered on fewer atoms than ESR finds. A real centre that hops or tunnels between like distortions shows their average, and one on another of the host's sites may differ.", "approximate_point_group": "C1", "shells": [{"nucleus": "¹⁴N", "count": 1, "role": "the defect's own and the one with the most spin in HSE06", "place_Å": "0.05 -0.86 0.34", "neighbours": "2 O at 1.34 to 1.35 Å, 1 Sc at 2.29 Å and 1 Hf at 2.30 Å", "spin_on_each_atom": {"HSE06": 0.573, "DD-PBE0": 0.562, "r²SCAN": 0.55, "PBEsol": 0.498}, "spin_in_its_sphere_in_HSE06": {"s": 0.019, "p": 0.411}, "isotropic_a_MHz": {"HSE06": 33.0, "DD-PBE0": 29.9, "r²SCAN": 45.3, "PBEsol": 17.1}, "core's_part_of_a_in_HSE06_MHz": -34.7, "axial_b_MHz": {"HSE06": 35.1, "DD-PBE0": 34.5, "r²SCAN": 34.6, "PBEsol": 29.7}, "principal_values_in_HSE06_MHz": [103, -2.88, -1.45], "axis_of_b_in_HSE06": "0.16 0.95 -0.27", "quadrupole_coupling_eQVzz/h_MHz": {"HSE06": 4.62, "DD-PBE0": 4.62, "r²SCAN": 4.67, "PBEsol": 4.51}, "η_in_HSE06": 0.31}, {"nucleus": "⁴⁵Sc", "count": 1, "role": "the defect's own", "place_Å": "-0.97 1.19 0.20", "from_the_nearest_atom_with_the_most_spin_Å": 2.29, "neighbours": "6 O at 1.96 to 2.25 Å and 1 N at 2.29 Å", "spin_on_each_atom": {"HSE06": 0.011, "DD-PBE0": 0.013, "r²SCAN": 0.014, "PBEsol": 0.024}, "spin_in_its_sphere_in_HSE06": {"s": -0.001, "d": 0.008}, "isotropic_a_MHz": {"HSE06": -17.8, "DD-PBE0": -16.5, "r²SCAN": -16.0, "PBEsol": -10.9}, "core's_part_of_a_in_HSE06_MHz": -1.05, "axial_b_MHz": {"HSE06": 3.26, "DD-PBE0": 3.26, "r²SCAN": 3.26, "PBEsol": 3.35}, "principal_values_in_HSE06_MHz": [-22.3, -19.9, -11.3], "axis_of_b_in_HSE06": "0.97 0.25 0.00", "quadrupole_coupling_eQVzz/h_MHz": {"HSE06": -31.7, "DD-PBE0": -31.7, "r²SCAN": -31.5, "PBEsol": -31.3}, "η_in_HSE06": 0.49}, {"nucleus": "¹⁷O", "count": 1, "place_Å": "-1.07 -0.87 -0.40", "from_the_nearest_atom_with_the_most_spin_Å": 1.34, "neighbours": "1 N at 1.34 Å, 1 Sc at 2.14 Å, 1 Zr at 2.37 Å and 1 Hf at 2.85 Å", "spin_on_each_atom": {"HSE06": 0.192, "DD-PBE0": 0.193, "r²SCAN": 0.19, "PBEsol": 0.195}, "spin_in_its_sphere_in_HSE06": {"s": 0.003, "p": 0.152}, "isotropic_a_MHz": {"HSE06": -20.1, "DD-PBE0": -17.9, "r²SCAN": -28.7, "PBEsol": -8.55}, "core's_part_of_a_in_HSE06_MHz": 27.8, "axial_b_MHz": {"HSE06": -35.6, "DD-PBE0": -35.5, "r²SCAN": -34.8, "PBEsol": -33.7}, "principal_values_in_HSE06_MHz": [-91.4, 16.7, 14.3], "axis_of_b_in_HSE06": "0.31 0.90 -0.32", "quadrupole_coupling_eQVzz/h_MHz": {"HSE06": -12.2, "DD-PBE0": -12.1, "r²SCAN": -12.0, "PBEsol": -11.2}, "η_in_HSE06": 0.42}, {"nucleus": "¹⁷O", "count": 1, "place_Å": "-0.26 -0.43 1.58", "from_the_nearest_atom_with_the_most_spin_Å": 1.35, "neighbours": "1 N at 1.35 Å, 1 Sc at 2.25 Å and 2 Zr at 2.31 to 2.45 Å", "spin_on_each_atom": {"HSE06": 0.143, "DD-PBE0": 0.144, "r²SCAN": 0.146, "PBEsol": 0.15}, "spin_in_its_sphere_in_HSE06": {"s": 0.003, "p": 0.109}, "isotropic_a_MHz": {"HSE06": -18.1, "DD-PBE0": -16.5, "r²SCAN": -25.6, "PBEsol": -9.77}, "core's_part_of_a_in_HSE06_MHz": 19.9, "axial_b_MHz": {"HSE06": -26.8, "DD-PBE0": -26.8, "r²SCAN": -26.8, "PBEsol": -26.0}, "principal_values_in_HSE06_MHz": [-71.6, 9.83, 7.62], "axis_of_b_in_HSE06": "0.17 0.92 -0.35", "quadrupole_coupling_eQVzz/h_MHz": {"HSE06": -12.6, "DD-PBE0": -12.4, "r²SCAN": -12.4, "PBEsol": -11.6}, "η_in_HSE06": 0.5}, {"nucleus": "⁹¹Zr", "count": 1, "place_Å": "-1.22 -2.14 2.80", "from_the_nearest_atom_with_the_most_spin_Å": 3.06, "neighbours": "7 O at 2.09 to 2.31 Å", "spin_on_each_atom": {"HSE06": 0.01, "DD-PBE0": 0.01, "r²SCAN": 0.011, "PBEsol": 0.013}, "spin_in_its_sphere_in_HSE06": {"s": 0.003, "p": 0.002, "d": 0.004}, "isotropic_a_MHz": {"HSE06": -19.0, "DD-PBE0": -19.3, "r²SCAN": -19.1, "PBEsol": -22.6}, "axial_b_MHz": {"HSE06": -3.39, "DD-PBE0": -3.49, "r²SCAN": -3.55, "PBEsol": -4.02}, "principal_values_in_HSE06_MHz": [-25.8, -15.7, -15.6], "axis_of_b_in_HSE06": "0.58 0.68 -0.45", "quadrupole_coupling_eQVzz/h_MHz": {"HSE06": -43.0, "DD-PBE0": -42.9, "r²SCAN": -42.3, "PBEsol": -42.1}, "η_in_HSE06": 0.5}, {"nucleus": "¹⁷O", "count": 1, "place_Å": "0.43 -3.07 1.51", "from_the_nearest_atom_with_the_most_spin_Å": 2.53, "neighbours": "2 Hf at 2.12 to 2.21 Å and 2 Zr at 2.14 to 2.30 Å", "spin_on_each_atom": {"HSE06": 0.018, "DD-PBE0": 0.018, "r²SCAN": 0.02, "PBEsol": 0.021}, "spin_in_its_sphere_in_HSE06": {"s": 0.001, "p": 0.014}, "isotropic_a_MHz": {"HSE06": -5.53, "DD-PBE0": -5.31, "r²SCAN": -6.5, "PBEsol": -4.3}, "core's_part_of_a_in_HSE06_MHz": 2.31, "axial_b_MHz": {"HSE06": -3.25, "DD-PBE0": -3.28, "r²SCAN": -3.61, "PBEsol": -3.52}, "principal_values_in_HSE06_MHz": [-12.0, -2.33, -2.23], "axis_of_b_in_HSE06": "-0.24 0.82 -0.52", "quadrupole_coupling_eQVzz/h_MHz": {"HSE06": -1.33, "DD-PBE0": -1.33, "r²SCAN": -1.32, "PBEsol": -1.25}, "η_in_HSE06": 0.18}, {"nucleus": "¹⁷⁷Hf", "count": 1, "place_Å": "1.91 -2.21 0.25", "from_the_nearest_atom_with_the_most_spin_Å": 2.3, "neighbours": "6 O at 2.05 to 2.23 Å and 1 N at 2.30 Å", "spin_on_each_atom": {"HSE06": 0.002, "DD-PBE0": 0.003, "r²SCAN": 0.002, "PBEsol": 0.006}, "spin_in_its_sphere_in_HSE06": {"d": 0.002}, "isotropic_a_MHz": {"HSE06": -8.49, "DD-PBE0": -8.08, "r²SCAN": -10.6, "PBEsol": -6.89}, "axial_b_MHz": {"HSE06": 0.79, "DD-PBE0": 0.8, "r²SCAN": 0.72, "PBEsol": 0.82}, "principal_values_in_HSE06_MHz": [-9.81, -8.75, -6.91], "axis_of_b_in_HSE06": "0.81 -0.26 -0.53"}, {"nucleus": "¹⁷O", "count": 1, "place_Å": "-2.37 -3.15 -1.05", "from_the_nearest_atom_with_the_most_spin_Å": 3.61, "neighbours": "2 Hf at 2.10 to 2.35 Å and 2 Zr at 2.22 to 2.23 Å", "spin_on_each_atom": {"HSE06": 0.009, "DD-PBE0": 0.009, "r²SCAN": 0.01, "PBEsol": 0.013}, "spin_in_its_sphere_in_HSE06": {"p": 0.007}, "isotropic_a_MHz": {"HSE06": -3.08, "DD-PBE0": -3.09, "r²SCAN": -3.91, "PBEsol": -3.25}, "core's_part_of_a_in_HSE06_MHz": 1.13, "axial_b_MHz": {"HSE06": -1.56, "DD-PBE0": -1.62, "r²SCAN": -1.81, "PBEsol": -2.04}, "principal_values_in_HSE06_MHz": [-6.19, -1.55, -1.5], "axis_of_b_in_HSE06": "0.50 0.82 0.29", "quadrupole_coupling_eQVzz/h_MHz": {"HSE06": 0.86, "DD-PBE0": 0.86, "r²SCAN": 0.9, "PBEsol": 0.83}, "η_in_HSE06": 0.69}], "agreement_between_methods": {"about": "Each is against HSE06. The overlap is 1 − Σ|s − s′|/Σ(|s| + |s′|) over all atoms, and is 1 where their spins are the same. The counts and the mean are over the shells above that have a principal value of 5 MHz or more in HSE06, and the mean is of the changes' sizes, in the principal value whose axis lies nearest to that of HSE06's largest. DD-PBE0 has nearly HSE06's share of exact exchange in this host, so their agreement is little test.", "DD-PBE0": {"overlap_of_the_atoms'_spins": 0.99, "shells_with_the_same_sign_of_a": "8 of 8", "same_strongest_shell": true, "mean_change_in_the_largest_principal_value_percent": 3}, "r²SCAN": {"overlap_of_the_atoms'_spins": 0.98, "shells_with_the_same_sign_of_a": "8 of 8", "same_strongest_shell": true, "mean_change_in_the_largest_principal_value_percent": 12}, "PBEsol": {"overlap_of_the_atoms'_spins": 0.93, "shells_with_the_same_sign_of_a": "8 of 8", "same_strongest_shell": true, "mean_change_in_the_largest_principal_value_percent": 18}}, "host_crystal": {"space_group": "Pc", "primitive_cell_Å": ["0.0000 5.0511 0.0000", "-0.0077 0.0000 5.0781", "5.2654 0.0000 -0.0080"], "supercell_matrix": [[-2, 1, -1], [1, -2, -1], [-1, -2, 1]], "nearest_image_Å": 12.5}, "run_times": ["a rough start in PBEsol or PBEsol+U, an HSE06 relaxation, and the couplings in HSE06 and then in the three other methods, in VASP (144 atoms): 12,261 s on 16 vCPUs (AMD EPYC)."]}